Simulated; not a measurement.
{"formula": "Gd2Fe17C3", "space_group": "R-3m", "property": "orbital make-up of the electronic states", "method": {"name": "r²SCAN, with Löwdin's projections of the states", "program": "our DFT code", "known_error": "In our tests on 61 crystals, our DFT code and VASP agreed within 0.05 eV on a centre and 1 point on a share nine times in ten, but another choice of orbitals often changes a share by 10 to 60% of itself, and typically moves a centre by 0.1 eV, or by 0.3 for an early metal's d and 0.7 for a metal's p."}, "notes": ["Our DFT code projects the states on free atoms' orbitals, made orthogonal by Löwdin's method, and our own script averages over energy, so counts and shares are approximate.", "A shell's centre is the mean energy of the middle 80% of its filled states, over all its element's atoms, and its marks are the means around their 10% and 90% points. Its count includes its share of the bonds, so a formally empty shell has one too.", "r²SCAN puts Gd's filled 4f states about 3 eV too high, and its empty ones too low.", "Energies are from the Fermi level, and states are counted down to −12 eV, or −17 for Gd 5d and C 2p. A shell may have gaps between its marks, so its centre is a mean and needn't be a level. Weight in a distant band can pull a mark far out, and the centre too.", "Densities of states are of both spins, and are converged to about 5%, except beside narrow peaks and in dips. Those at the Fermi level are averaged over about 0.1 eV, so beside a steep edge they take in its tail.", "The rest of the states lies in shells that aren't named, such as most elements' outer s, or in no orbital, as between the atoms. Most metals' empty p shells aren't projected on, so their neighbours' counts and shares take in part of that weight.", "The d shell of Gd is wide enough to take in part of the neighbours' states, so its weight in the filled states and at the Fermi level can be too high.", "These states are calculated without spin–orbit coupling, which would split Gd 4f.", "The remaining notes are on the crystal's structure and ground state.", "r²SCAN puts the magnetic metals Cr, Fe and Co too low in energy beside many of their compounds, so one that has been made can seem unstable, most of all where that element is among its competing phases.", "r²SCAN can give a metal moments that are too large, or that the real one lacks, and can choose the wrong order."], "structure": {"cell": {"a": 8.737, "c": 12.545}, "sites": [["Gd", "6c", 0, 0, 0.3415], ["Fe", "6c", 0, 0, 0.0958], ["Fe", "9d", 0.5, 0, 0.5], ["Fe", "18f", 0.2835, 0, 0], ["Fe", "18h", 0.1623, 0.8377, 0.1795], ["C", "9e", 0.5, 0, 0]], "relaxed_in": "r²SCAN", "starting_structure": "a calculated one from the Materials Project"}, "values": {"filled_shells": {"Gd 5d": {"electrons_per_atom": 2.4, "centre_eV": -2.86, "lower_mark_eV": null, "upper_mark_eV": -0.6}, "Gd 4f": {"electrons_per_atom": 7.0, "centre_eV": -4.67, "lower_mark_eV": -4.8, "upper_mark_eV": -4.5}, "Fe 3d": {"electrons_per_atom": 6.7, "centre_eV": -2.66, "lower_mark_eV": -4.7, "upper_mark_eV": -0.9}, "C 2p": {"electrons_per_atom": 3.4, "centre_eV": -4.51, "lower_mark_eV": -6.2, "upper_mark_eV": -1.4}}, "states_at_the_fermi_level_per_eV_per_atom": 0.5, "mean_states_per_eV_per_atom_in_ranges_from_the_fermi_level": {"−1.5 to 0 eV": 0.97, "−0.3 to 0 eV": 0.49, "0 to 0.3 eV": 0.52, "0 to 1.5 eV": 0.68}, "shares_at_the_fermi_level_percent": {"Fe 3d": 62, "C 2p": 15, "Gd 5d": 8, "Gd 4f": 1, "the rest": 15}, "states_at_the_fermi_level_per_eV_per_atom_of_its_element": {"Gd 5d": 0.43, "Gd 4f": 0.041, "Fe 3d": 0.4, "C 2p": 0.55}}, "ground_state": {"method": "r²SCAN", "program": "our DFT code", "energy_above_hull_meV_per_atom": 37, "magnetic_order": "ferrimagnetic"}, "notes_on_the_results": {"notes": ["Part of Gd 5d lies far down, among the s bands, which pull its lower mark down to −8.1 eV, so that isn't given as a value.", "Within 1.5 eV of the Fermi level the density of states, per eV and atom and averaged over about 0.1 eV, is highest (1.59) at −1.45 eV. Within 1.5 eV of the Fermi level it is lowest (0.45) at −0.10 eV."]}, "run_times": {"this_property": ["Our DFT code, r²SCAN single point with density of states (22 atoms, 6×6×6 k-mesh, 10×10×10 k-mesh for the density of states, spin-polarised): 2.2 min on 16 vCPUs (AMD EPYC)."]}}